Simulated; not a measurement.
{"formula": "Sr3Pd7Ag2", "space_group": "R-3m", "property": "orbital make-up of the electronic states", "method": {"name": "r²SCAN, with Löwdin's projections of the states", "program": "our DFT code", "known_error": "In our tests on 61 crystals, our DFT code and VASP agreed within 0.05 eV on a centre and 1 point on a share nine times in ten, but another choice of orbitals often changes a share by 10 to 60% of itself, and typically moves a centre by 0.1 eV, or by 0.3 for an early metal's d and 0.7 for a metal's p."}, "notes": ["Our DFT code projects the states on free atoms' orbitals, made orthogonal by Löwdin's method, and our own script averages over energy, so counts and shares are approximate.", "A shell's centre is the mean energy of the middle 80% of its filled states, over all its element's atoms, and its marks are the means around their 10% and 90% points. Its count includes its share of the bonds, so a formally empty shell has one too.", "Energies are from the Fermi level, and states are counted down to −12 eV. A shell may have gaps between its marks, so its centre is a mean and needn't be a level. Weight in a distant band can pull a mark far out, and the centre too.", "Densities of states are of both spins, and are converged to about 5%, except beside narrow peaks and in dips. Those at the Fermi level are averaged over about 0.1 eV, so beside a steep edge they take in its tail.", "The rest of the states lies in shells that aren't named, such as most elements' outer s, or in no orbital, as between the atoms. Most metals' empty p shells aren't projected on, so their neighbours' counts and shares take in part of that weight.", "The empty d shell of Sr is projected on for the shares, and not for the counts.", "The d shell of Sr is wide enough to take in part of the neighbours' states, so its weight at the Fermi level can be too high."], "values": {"filled_shells": {"Pd 4d": {"electrons_per_atom": 9.5, "centre_eV": -2.44, "lower_mark_eV": -4.0, "upper_mark_eV": -1.1}, "Ag 4d": {"electrons_per_atom": 9.9, "centre_eV": -4.78, "lower_mark_eV": -5.3, "upper_mark_eV": -2.8}}, "states_at_the_fermi_level_per_eV_per_atom": 0.35, "mean_states_per_eV_per_atom_in_ranges_from_the_fermi_level": {"−1.5 to 0 eV": 0.93, "−0.3 to 0 eV": 0.35, "0 to 0.3 eV": 0.28, "0 to 1.5 eV": 0.33}, "shares_at_the_fermi_level_percent": {"Pd 4d": 55, "Sr 4d": 12, "Ag 4d": 1, "the rest": 31}, "states_at_the_fermi_level_per_eV_per_atom_of_its_element": {"Sr 4d": 0.17, "Pd 4d": 0.33, "Ag 4d": 0.028}}, "structure": {"cell": {"a": 5.543, "c": 26.908}, "sites": [["Sr", "3a", 0, 0, 0], ["Sr", "6c", 0, 0, 0.1396], ["Pd", "3b", 0, 0, 0.5], ["Pd", "18h", 0.166, 0.834, 0.2495], ["Ag", "6c", 0, 0, 0.3332]], "relaxed_in": "r²SCAN", "starting_structure": "a calculated one from the Alexandria database"}, "ground_state": {"method": "r²SCAN", "program": "our DFT code", "energy_above_hull_meV_per_atom": 0, "magnetic_order": "none"}, "notes_on_the_results": {"notes": ["Within 1.5 eV of the Fermi level the density of states, per eV and atom and averaged over about 0.1 eV, is highest (2.50) at the lower end of that range. Within 1.5 eV of the Fermi level it is lowest (0.24) at +0.25 eV."]}, "run_times": {"this_property": ["Our DFT code, r²SCAN single point with density of states, 2 runs (12 atoms, 8×8×8 k-mesh, 14×14×14 k-mesh for the density of states): 33 to 46 s each on 16 vCPUs (AMD EPYC).", "Of these, the runs added for the analysis of the shells (methods run: r²SCAN) used 12 vCPU-minutes.", "Of these, the runs added for the analysis of the Fermi level (methods run: r²SCAN) used 8.8 vCPU-minutes.", "A calculation may also rest on runs that weren't added for it."]}}